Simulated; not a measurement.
{"formula": "WOBr4", "space_group": "I4", "property": "point defect", "of": {"defect": "S on Br's site"}, "method": {"name": "r²SCAN+rVV10 supercell at one k-point, searched from several starting structures in PBEsol, relaxed in VASP, given its energies by single points in our DFT code, corrected for its size, and set against HSE06's band edges", "program": "VASP 6.6.1 for the supercells' structures, with our DFT code for their energies, our DFT code for the band edges and the permittivity, and pydefect 0.10.1 for the correction", "known_error": "Twenty-four acceptors' levels were 0.26 eV from measured ones on average, and mostly too deep; formation energies were 0.5 eV off for Schottky and Frenkel pairs, nearly all in halides, and a like calculation of neutral oxygen vacancies was 0.8 eV off. All those tests but the oxygen vacancies' had VASP's energies for the supercells, and not our DFT code's. The cells weren't relaxed again in our DFT code, which would usually change the energies only slightly."}, "notes": ["Charges from +3 to −1 were calculated, in a supercell of 48 atoms whose images lie 11.9 Å apart. There, at one mean-value k-point, away from Γ, VASP relaxed 15 defect structures with PBEsol, and then, with r²SCAN+rVV10, the best at each charge that the defect held. A relaxation stops, often at its first step in the second functional, once it is predicted to gain under 4 meV more in the first or 8 meV in the second, and that gain is counted. One that runs out of steps may have up to 50 meV left. The size correction (after Kumagai and Oba) uses a static permittivity of 8.2 to 9.4 by axis.", "The remaining notes are on the crystal's structure and ground state.", "The gap of a halide in r²SCAN+rVV10 is typically 25 to 35% too narrow, by our tests.", "With spin–orbit coupling a gap in r²SCAN+rVV10 is usually too narrow, so it needn't be nearer the real one than the gap without."], "caution": "Some of these results are doubtful; see the notes after them.", "values": {"host_band_gap_eV": 1.8, "stable_charges": null, "transition_levels": [{"charges": "+3/+1", "above_valence_band_eV": null, "below_conduction_band_eV": null}, {"charges": "+1/0", "above_valence_band_eV": null, "below_conduction_band_eV": null}, {"charges": "0/-1", "above_valence_band_eV": 1.14, "below_conduction_band_eV": 0.67}], "formation_energy_with_fermi_level_at_valence_band_top_eV": {"+3": null, "+2": null, "+1": null, "0": 1.78, "-1": 2.92}, "formation_energy_with_fermi_level_in_mid_gap_eV": null, "growth_for_these_energies": {"chemical_potentials_from_elements_at_0_K_eV": {"S": -0.83, "Br": -0.51}, "in_equilibrium_with": ["solid WO₂Br₂ (structure by analogy)", "solid WS₂ from the Materials Project", "solid WOBr₃ from our own calculations"]}, "unpaired_electrons": {"+3": null, "+1": null, "0": 1, "-1": 0}}, "structure": {"cell": {"a": 9.03, "c": 3.85}, "sites": [["W", "2a", 0, 0, 0], ["O", "2a", 0, 0, 0.4557], ["Br", "8c", 0.0715, 0.7388, 0.9377]], "relaxed_in": "r²SCAN+rVV10", "starting_structure": "a calculated one from the Materials Project"}, "ground_state": {"method": "r²SCAN+rVV10", "program": "our DFT code", "energy_above_hull_meV_per_atom": 0, "magnetic_order": "none"}, "notes_on_the_results": {"notes": ["Aligned by the mean electrostatic potential, HSE06's valence-band top lies 0.36 eV below r²SCAN+rVV10's, and its conduction-band bottom 0.24 eV above r²SCAN+rVV10's, whose gap is 1.21 eV with the supercell's settings. These values leave out spin–orbit coupling, which narrows the ground state's gap by 0.21 eV. Unless it is said below, a deep level stays put while those edges move, so its depth changes by that edge's shift.", "The formation energies and levels are from single points in our DFT code with r²SCAN+rVV10, at the same k-point, on the structures that VASP relaxed: the perfect cell's and the defect's at charges of +3, +2, +1, 0 and −1, and also as the trapped electron distorts it. The elements' energies are our DFT code's too, as the chemical potentials are. The structures, the spins and the orbitals that decide which states count are VASP's. So are r²SCAN's own gap and band edges above, and the energy by which the perfect crystal traps a carrier, which therefore compares only roughly with the energies here.", "At the level (+1/0) the electron is localised in an antibonding orbital around one Br (one with 1 S and 1 W neighbours). Its energy is taken from the orbital that it fills, in the distorted cell with that orbital empty, since r²SCAN would spread it out, and moves with the conduction-band bottom from r²SCAN to HSE06.", "At a charge of −1, it has 1 W at 2.13 Å, where Br had 1 W at 2.46 Å. At a charge of +1, it has 1 Br at 2.21 Å and 1 W at 2.34 Å, where Br had 1 W at 2.46 Å, and lies 1.2 Å off the site. At a charge of +3, it has 2 Br at 2.16 to 2.37 Å and 1 W at 2.54 Å, where Br had 1 W at 2.46 Å, and lies 2.0 Å off the site, and 2 Br atoms have moved 0.9 to 1.0 Å off their sites, and two Br have formed a bond of 2.71 Å. At a charge of 0 the defect has the localised electron. 31% of its orbital is on one Br, with 30% on one S, 11% on one W and 8% on another Br, up to 5.0 Å away. The first Br's bond to S, of 2.21 Å, lengthens by 0.35 Å, and its bond to W, of 2.71 Å, shortens by 0.08 Å. The Br moves 0.22 Å relative to those neighbours.", "By these energies the crystal can't form from Br₂ and O₂ at 1000 K and 1 bar (−1.08 eV for Br and −1.10 eV for O), so the growth that needs the least of those gases is taken, whether or not it is the best.", "These further numbers aren't settled. The distortion that traps the electron costs 0.67 eV, so that its light would peak at 0.34 eV.", "By this method, the last hole at a charge of +3 is bound hardly more deeply, if at all, than one that traps itself in the perfect crystal, which gains 0.31 eV with its self-interaction avoided. So it may belong or pass to the host, and that charge may not be stable. The charge 0 came out stable by no more than this method's error, so it may not be stable at all. At a charge of +3 it has moved so far that it is really an interstitial beside a vacancy. Only the nearest neighbours are listed, so longer bonds may be left out.", "At a charge of +1 this S may be lower if it bonds to a chalcogen atom of the host's, which the search didn't try at that charge. So the values that this is likeliest to change aren't given, and the others are for the structures that were found.", "At one or more charges, the potentials at the distant atoms, on which the correction for the supercell's size is aligned, disagree among themselves. So that correction is unusually uncertain there, and the values that it's likeliest to spoil aren't given.", "With two or more holes, this defect may have a lower structure than the search found, since the atoms around it can then bond or move in more ways than were tried. So the values that this is likeliest to change aren't given, and the others are for the structures that were found."]}, "run_times": {"this_property": ["Our DFT code, r²SCAN single point, 2 runs (6 atoms): 5 s (81 k-points) and 14 s (320 k-points) on 4 vCPUs (AMD EPYC).", "Our DFT code, r²SCAN single point with band energies, 2 runs (6 atoms, 81 k-points): 7 s (bands at 18 k-points) and 14 s (bands at 79 k-points) on 4 vCPUs (AMD EPYC).", "Our DFT code, HSE06 single point with band energies (6 atoms, 162 k-points, bands at 1 k-point): 37 s on 16 vCPUs (AMD EPYC).", "Our DFT code, r²SCAN single point with band energies (6 atoms, 192 k-points, bands at 4 k-points): 12 s on 4 vCPUs (Intel Xeon).", "Our DFT code, r²SCAN DFPT Γ-point phonons, permittivity and Born charges with their ground state (6 atoms, 160 k-points, further k-points of its own for the field's response): 20 s on 16 vCPUs (Intel Xeon).", "pydefect, finite-size charge corrections, 20 runs: 2 to 4 s each on 4 vCPUs, summing to 47 s.", "Our DFT code, r²SCAN+rVV10 single point, 7 runs (48 atoms, 1 k-point): from 16 s (charged cell) to 76 s on 4 vCPUs (Intel Xeon), summing to 3.7 min.", "Our DFT code, r²SCAN+rVV10 single point with band energies, 2 runs (6 atoms, 192 k-points): 35 s (bands at 4 k-points) and 36 s (bands at 18 k-points) on 4 vCPUs (Intel Xeon).", "Its runs, timed or not, include those on the perfect crystal, and any on an element, but not those behind its hull of competing phases."]}}